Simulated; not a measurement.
{"series": "Ions by the loss of OMe from TaClₙ(OMe), in the gas", "what_changes": "the number of Cl ligands, n", "about": "These values are gathered from the members' own records, and the series may have further members that aren't given here. A pair of members is compared in the methods that have both. The methods disagree on it if two put it in opposite orders, each by more than any stated margin, and it's otherwise too close to tell if one is within that margin. Signs are counted likewise. A percentage is null where the mean size is within the margin. Agreement between methods doesn't show that they're right.", "quantities": [{"quantity": "the threshold at 0 K of dissociative attachment, with the electron on what is lost, in eV", "methods_and_checks": ["A threshold is the least energy that an electron has to bring for the parts at rest, with no barrier or resonance calculated, and a negative one means that the step gives out energy. Single points in PySCF, in a triple-zeta basis with diffuse functions (quadruple zeta for CCSD(T)), on ωB97X-D3(BJ) structures, with a shared spin–orbit shift and, unless the value is vertical, zero-point energy. A member may never have been made. Each ion has the lowest form that any start reached. Other isomers weren't searched for, and may lie lower. Thresholds of attachment aren't checked against measurements."], "members": [{"member": "e⁻ + Ta(OMe) → Ta + OCH3⁻", "note": "The spin–orbit shift, which is only rough for a transition metal's ions, is 0.31 eV for this value. In the reference determinant of CCSD(T), Ta(OMe) is a mixture of spins (⟨S²⟩ is 2.18, against 2.00 for a pure triplet), which makes CCSD(T) and B2GP-PLYP-D3(BJ) less sure. Its own record has more doubts.", "ωB97M-V": 2.76, "PBE0-D3(BJ)": 2.89, "r²SCAN-D4": 2.9, "B2GP-PLYP-D3(BJ)": 2.86, "CCSD(T)": 2.9}, {"member": "e⁻ + TaCl(OMe) → TaCl + OCH3⁻", "note": "The methods disagree on the spin of TaCl(OMe): the quartet is lower in PBE0-D3(BJ) and r²SCAN-D4, by up to 0.14 eV. The relaxed TaCl(OMe) is taken as the doublet in every method. The methods disagree on the spin of TaCl: the quintet is lower in PBE0-D3(BJ) and r²SCAN-D4, by up to 0.22 eV. The relaxed TaCl is taken as the triplet in every method. Its own record has more doubts.", "ωB97M-V": 3.9, "PBE0-D3(BJ)": 3.98, "r²SCAN-D4": 4.17, "B2GP-PLYP-D3(BJ)": 4.08, "CCSD(T)": 3.91}, {"member": "e⁻ + TaCl2(OMe) → TaCl2 + OCH3⁻", "note": "The methods disagree on the spin of TaCl2: the doublet is lower in ωB97M-V, by up to 0.03 eV. The relaxed TaCl2 is taken as the quartet in every method. In ωB97M-V, TaCl2(OMe) is a mixture of spins (⟨S²⟩ is 0.26, against 0.00 for a pure singlet), and no energy is corrected for that.", "ωB97M-V": 3.68, "PBE0-D3(BJ)": 3.45, "r²SCAN-D4": 3.53, "B2GP-PLYP-D3(BJ)": 3.68, "CCSD(T)": 3.59}, {"member": "e⁻ + TaCl3(OMe) → TaCl3 + OCH3⁻", "note": "The methods disagree on the spin of TaCl3: the triplet is lower in PBE0-D3(BJ), by up to 0.03 eV. The relaxed TaCl3 is taken as the singlet in every method. In ωB97M-V, TaCl3 is a mixture of spins (⟨S²⟩ is 0.43, against 0.00 for a pure singlet), and no energy is corrected for that.", "ωB97M-V": 2.93, "PBE0-D3(BJ)": 3.05, "r²SCAN-D4": 3.03, "B2GP-PLYP-D3(BJ)": 3.13, "CCSD(T)": 2.98}, {"member": "e⁻ + TaCl4(OMe) → TaCl4 + OCH3⁻", "ωB97M-V": 2.48, "PBE0-D3(BJ)": 2.55, "r²SCAN-D4": 2.63, "B2GP-PLYP-D3(BJ)": 2.75, "CCSD(T)": 2.63}], "agreement": {"margin": 0.05, "all methods": {"on_each_member's_sign": {"agree": 5, "disagree": 0}, "on_each_pair's_order": {"agree": 10, "disagree": 0}}, "PBE0-D3(BJ) against ωB97M-V": {"on_each_member's_sign": {"agree": 5, "disagree": 0}, "on_each_pair's_order": {"agree": 10, "disagree": 0}, "mean_difference": 0.034, "mean_absolute_difference_as_percent_of_the_mean_size": 4.0, "mean_absolute_difference_in_changes_between_members_as_percent_of_their_mean_size": 20.5}, "r²SCAN-D4 against ωB97M-V": {"on_each_member's_sign": {"agree": 5, "disagree": 0}, "on_each_pair's_order": {"agree": 10, "disagree": 0}, "mean_difference": 0.102, "mean_absolute_difference_as_percent_of_the_mean_size": 5.1, "mean_absolute_difference_in_changes_between_members_as_percent_of_their_mean_size": 23.7}, "B2GP-PLYP-D3(BJ) against ωB97M-V": {"on_each_member's_sign": {"agree": 5, "disagree": 0}, "on_each_pair's_order": {"agree": 10, "disagree": 0}, "mean_difference": 0.15, "mean_absolute_difference_as_percent_of_the_mean_size": 4.8, "mean_absolute_difference_in_changes_between_members_as_percent_of_their_mean_size": 17.0}, "CCSD(T) against ωB97M-V": {"on_each_member's_sign": {"agree": 5, "disagree": 0}, "on_each_pair's_order": {"agree": 10, "disagree": 0}, "mean_difference": 0.052, "mean_absolute_difference_as_percent_of_the_mean_size": 2.8, "mean_absolute_difference_in_changes_between_members_as_percent_of_their_mean_size": 16.2}}}, {"quantity": "the threshold at 0 K of dissociative ionisation, in eV", "methods_and_checks": ["A threshold is the least energy that an electron has to bring for the parts at rest, with no barrier or resonance calculated, and a negative one means that the step gives out energy. Single points in PySCF, in a triple-zeta basis with diffuse functions (quadruple zeta for CCSD(T)), on ωB97X-D3(BJ) structures, with a shared spin–orbit shift and, unless the value is vertical, zero-point energy. A member may never have been made. Each ion has the lowest form that any start reached. Other isomers weren't searched for, and may lie lower. The check that follows covers only the members that are marked as within it. On 16 measured thresholds of dissociative ionisation (of halomethanes, three hydrides and three carbonyls), ωB97M-V is off by a mean of 0.25 eV (2.1%), which passes the limit of 3% that was set beforehand, as do its trends."], "members": [{"member": "e⁻ + Ta(OMe) → Ta⁺ + OCH3 + 2 e⁻", "note": "In the reference determinant of CCSD(T), Ta(OMe) is a mixture of spins (⟨S²⟩ is 2.18, against 2.00 for a pure triplet), which makes CCSD(T) and B2GP-PLYP-D3(BJ) less sure. One determinant may give only part of the spin–orbit lowering of the free Ta⁺, so thresholds that produce it may be too high.", "ωB97M-V": 11.93, "PBE0-D3(BJ)": 11.66, "r²SCAN-D4": 11.54, "B2GP-PLYP-D3(BJ)": 11.98, "CCSD(T)": 12.07}, {"member": "e⁻ + TaCl(OMe) → TaCl⁺ + OCH3 + 2 e⁻", "note": "The methods disagree on the spin of TaCl(OMe): the quartet is lower in PBE0-D3(BJ) and r²SCAN-D4, by up to 0.14 eV. The relaxed TaCl(OMe) is taken as the doublet in every method. In ωB97M-V, TaCl(OMe) is a mixture of spins (⟨S²⟩ is 0.96, against 0.75 for a pure doublet), and no energy is corrected for that.", "ωB97M-V": 12.97, "PBE0-D3(BJ)": 12.62, "r²SCAN-D4": 12.72, "B2GP-PLYP-D3(BJ)": 13.0, "CCSD(T)": 13.0}, {"member": "e⁻ + TaCl2(OMe) → TaCl2⁺ + OCH3 + 2 e⁻", "note": "In ωB97M-V, TaCl2(OMe) is a mixture of spins (⟨S²⟩ is 0.26, against 0.00 for a pure singlet), and no energy is corrected for that.", "ωB97M-V": 12.86, "PBE0-D3(BJ)": 12.58, "r²SCAN-D4": 12.62, "B2GP-PLYP-D3(BJ)": 12.89, "CCSD(T)": 12.96}, {"member": "e⁻ + TaCl3(OMe) → TaCl3⁺ + OCH3 + 2 e⁻", "ωB97M-V": 12.08, "PBE0-D3(BJ)": 11.94, "r²SCAN-D4": 11.91, "B2GP-PLYP-D3(BJ)": 12.13, "CCSD(T)": 12.11}, {"member": "e⁻ + TaCl4(OMe) → TaCl4⁺ + OCH3 + 2 e⁻", "ωB97M-V": 11.2, "PBE0-D3(BJ)": 11.05, "r²SCAN-D4": 11.04, "B2GP-PLYP-D3(BJ)": 11.28, "CCSD(T)": 11.31}], "agreement": {"margin": 0.05, "all methods": {"on_each_member's_sign": {"agree": 5, "disagree": 0}, "on_each_pair's_order": {"agree": 8, "disagree": 0, "too_close_to_tell": 2}}, "PBE0-D3(BJ) against ωB97M-V": {"on_each_member's_sign": {"agree": 5, "disagree": 0}, "on_each_pair's_order": {"agree": 9, "disagree": 0, "too_close_to_tell": 1}, "mean_difference": -0.238, "mean_absolute_difference_as_percent_of_the_mean_size": 1.9, "mean_absolute_difference_in_changes_between_members_as_percent_of_their_mean_size": 12.3}, "r²SCAN-D4 against ωB97M-V": {"on_each_member's_sign": {"agree": 5, "disagree": 0}, "on_each_pair's_order": {"agree": 10, "disagree": 0}, "mean_difference": -0.242, "mean_absolute_difference_as_percent_of_the_mean_size": 2.0, "mean_absolute_difference_in_changes_between_members_as_percent_of_their_mean_size": 12.1}, "B2GP-PLYP-D3(BJ) against ωB97M-V": {"on_each_member's_sign": {"agree": 5, "disagree": 0}, "on_each_pair's_order": {"agree": 10, "disagree": 0}, "mean_difference": 0.048, "mean_absolute_difference_as_percent_of_the_mean_size": 0.4, "mean_absolute_difference_in_changes_between_members_as_percent_of_their_mean_size": 2.7}, "CCSD(T) against ωB97M-V": {"on_each_member's_sign": {"agree": 5, "disagree": 0}, "on_each_pair's_order": {"agree": 8, "disagree": 0, "too_close_to_tell": 2}, "mean_difference": 0.082, "mean_absolute_difference_as_percent_of_the_mean_size": 0.7, "mean_absolute_difference_in_changes_between_members_as_percent_of_their_mean_size": 6.7}}}, {"quantity": "the threshold at 0 K of dissociative attachment, with the electron on what remains, in eV", "methods_and_checks": ["A threshold is the least energy that an electron has to bring for the parts at rest, with no barrier or resonance calculated, and a negative one means that the step gives out energy. Single points in PySCF, in a triple-zeta basis with diffuse functions (quadruple zeta for CCSD(T)), on ωB97X-D3(BJ) structures, with a shared spin–orbit shift and, unless the value is vertical, zero-point energy. A member may never have been made. Each ion has the lowest form that any start reached. Other isomers weren't searched for, and may lie lower. Thresholds of attachment aren't checked against measurements."], "members": [{"member": "e⁻ + Ta(OMe) → Ta⁻ + OCH3", "note": "In the reference determinant of CCSD(T), Ta(OMe) is a mixture of spins (⟨S²⟩ is 2.18, against 2.00 for a pure triplet), which makes CCSD(T) and B2GP-PLYP-D3(BJ) less sure. One determinant may give only part of the spin–orbit lowering of the free Ta⁻, so thresholds that produce it may be too high.", "ωB97M-V": 4.44, "PBE0-D3(BJ)": 4.12, "r²SCAN-D4": 4.07, "B2GP-PLYP-D3(BJ)": 4.57, "CCSD(T)": 4.46}, {"member": "e⁻ + TaCl(OMe) → TaCl⁻ + OCH3", "note": "The methods disagree on the spin of TaCl(OMe): the quartet is lower in PBE0-D3(BJ) and r²SCAN-D4, by up to 0.14 eV. The relaxed TaCl(OMe) is taken as the doublet in every method. In ωB97M-V, TaCl(OMe) is a mixture of spins (⟨S²⟩ is 0.96, against 0.75 for a pure doublet), and no energy is corrected for that.", "ωB97M-V": 4.23, "PBE0-D3(BJ)": 4.13, "r²SCAN-D4": 4.3, "B2GP-PLYP-D3(BJ)": 4.42, "CCSD(T)": 4.31}, {"member": "e⁻ + TaCl2(OMe) → TaCl2⁻ + OCH3", "note": "The methods disagree on the spin of TaCl2⁻: the singlet is lower in r²SCAN-D4, by up to 0.10 eV. The relaxed TaCl2⁻ is taken as the triplet in every method. In ωB97M-V, TaCl2(OMe) is a mixture of spins (⟨S²⟩ is 0.26, against 0.00 for a pure singlet), and no energy is corrected for that.", "ωB97M-V": 3.44, "PBE0-D3(BJ)": 3.48, "r²SCAN-D4": 3.72, "B2GP-PLYP-D3(BJ)": 3.62, "CCSD(T)": 3.52}, {"member": "e⁻ + TaCl3(OMe) → TaCl3⁻ + OCH3", "note": "The doublet of TaCl3⁻ lies too close to its quartet to be sure of its spin.", "ωB97M-V": 3.12, "PBE0-D3(BJ)": 3.01, "r²SCAN-D4": 3.14, "B2GP-PLYP-D3(BJ)": 3.39, "CCSD(T)": 3.21}, {"member": "e⁻ + TaCl4(OMe) → TaCl4⁻ + OCH3", "note": "The singlet of TaCl4⁻ lies too close to its triplet to be sure of its spin.", "ωB97M-V": 2.02, "PBE0-D3(BJ)": 2.13, "r²SCAN-D4": 2.32, "B2GP-PLYP-D3(BJ)": 2.51, "CCSD(T)": 2.35}], "agreement": {"margin": 0.05, "all methods": {"on_each_member's_sign": {"agree": 5, "disagree": 0}, "on_each_pair's_order": {"agree": 9, "disagree": 1}}, "PBE0-D3(BJ) against ωB97M-V": {"on_each_member's_sign": {"agree": 5, "disagree": 0}, "on_each_pair's_order": {"agree": 9, "disagree": 0, "too_close_to_tell": 1}, "mean_difference": -0.076, "mean_absolute_difference_as_percent_of_the_mean_size": 3.9, "mean_absolute_difference_in_changes_between_members_as_percent_of_their_mean_size": 17.0}, "r²SCAN-D4 against ωB97M-V": {"on_each_member's_sign": {"agree": 5, "disagree": 0}, "on_each_pair's_order": {"agree": 9, "disagree": 1}, "mean_difference": 0.06, "mean_absolute_difference_as_percent_of_the_mean_size": 6.0, "mean_absolute_difference_in_changes_between_members_as_percent_of_their_mean_size": 26.9}, "B2GP-PLYP-D3(BJ) against ωB97M-V": {"on_each_member's_sign": {"agree": 5, "disagree": 0}, "on_each_pair's_order": {"agree": 10, "disagree": 0}, "mean_difference": 0.252, "mean_absolute_difference_as_percent_of_the_mean_size": 7.3, "mean_absolute_difference_in_changes_between_members_as_percent_of_their_mean_size": 13.6}, "CCSD(T) against ωB97M-V": {"on_each_member's_sign": {"agree": 5, "disagree": 0}, "on_each_pair's_order": {"agree": 10, "disagree": 0}, "mean_difference": 0.12, "mean_absolute_difference_as_percent_of_the_mean_size": 3.5, "mean_absolute_difference_in_changes_between_members_as_percent_of_their_mean_size": 10.6}}}]}